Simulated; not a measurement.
{"formula": "CdSO3", "space_group": "P2_1/c", "property": "effective masses", "method": {"name": "r²SCAN without spin–orbit coupling or phonons, as the bare bands' conductivity masses, averaged over each edge's carriers at 300 K", "program": "The DFT code and BoltzTraP2 26.3.1", "known_error": "We have no test on bands as narrow as its holes', whose masses depend strongly on the functional, and whose real carriers often hop as small polarons, while in our tests the electrons' masses of 12 semiconductors were 8% off HSE06's."}, "notes": ["A carrier's mass is the harmonic mean over directions.", "The distance to the next band is the least at one k-point, among the states within 0.1 eV of the edge.", "The remaining notes are on the crystal's structure and ground state.", "The gap in r²SCAN is typically 20 to 30% too narrow, by our tests."], "structure": {"cell": {"a": 5.583, "b": 12.663, "c": 8.575, "beta": 100.86}, "sites": [["Cd", "4e", 0.1276, 0.2463, 0.1555], ["Cd", "4e", 0.3192, 0.5794, 0.1129], ["S", "4e", 0.0914, 0.5213, 0.7449], ["S", "4e", 0.4685, 0.6749, 0.5133], ["O", "4e", 0.0092, 0.592, 0.2568], ["O", "4e", 0.0827, 0.0763, 0.6585], ["O", "4e", 0.2562, 0.7447, 0.001], ["O", "4e", 0.3019, 0.2419, 0.9221], ["O", "4e", 0.336, 0.5213, 0.8629], ["O", "4e", 0.4895, 0.1581, 0.1574]], "relaxed_in": "r²SCAN", "starting_structure": "a calculated one from the Materials Project"}, "values": {"electron_mass_mₑ": 1.0, "electron_masses_by_direction_mₑ": {"normal to the bc plane": 0.73, "along b": 1.1, "along c": 1.6}, "electron_density_of_states_mass_mₑ": 1.1, "effective_density_of_conduction_states_at_300_K_per_cm3": 2.8e+19, "conduction_bottom_at": "Γ", "distance_to_the_next_conduction_band_eV": 0.22, "hole_mass_mₑ": 3.3, "hole_masses_by_direction_mₑ": {"along [10−1]": 2.3, "at 25° from [101]": 3.0, "along b": 7.0}, "hole_density_of_states_mass_mₑ": 3.1, "effective_density_of_valence_states_at_300_K_per_cm3": 1.4e+20, "valence_top_at": "Γ", "distance_to_the_next_valence_band_eV": 0.0}, "ground_state": {"method": "r²SCAN", "program": "dft", "energy_above_hull_meV_per_atom": 112, "magnetic_order": "none"}, "notes_on_the_results": {"notes": ["The remaining notes are on the crystal's structure and ground state.", "Another structure of this formula, one from the Materials Project in space group P2_1/c too but with its atoms arranged differently, lies 6 meV per atom below the crystal."]}, "run_times": {"this_property": ["r²SCAN single point with band energies, 6 runs (40 atoms, 20 k-points): from 26 s (bands at 38 k-points) to 2.3 min (bands at 320 k-points) on 16 vCPUs (Intel Xeon), summing to 9.5 min.", "BoltzTraP2, band interpolation and Boltzmann transport (40 atoms, 8 bands, 462 irreducible k-points): 13 s on 4 vCPUs (AMD EPYC).", "Together these used 2.5 vCPU-hours."]}}